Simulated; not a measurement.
{"formula": "WMn3Ni12", "space_group": "P4/mmm", "property": "altermagnetism and spin splitting", "method": {"name": "r²SCAN", "program": "dft", "known_error": "Its classing of a given order agreed with a second analysis for all 137 antiferromagnets in our tests, so it is as sure as the calculated order and structure."}, "notes": ["These values belong to the calculated collinear order, which may well not be the real one, and another order would have others.", "The values leave out spin–orbit coupling.", "The remaining notes are on the crystal's structure and ground state.", "r²SCAN can give a metal moments that are too large, or that the real one lacks, and can choose the wrong order."], "caution": "The crystal's structure or ground state is in some doubt; see the notes after the results.", "structure": {"cell": {"a": 3.565, "c": 14.256}, "sites": [["W", "1a", 0, 0, 0], ["Mn", "1b", 0, 0, 0.5], ["Mn", "2g", 0, 0, 0.2548], ["Ni", "1c", 0.5, 0.5, 0], ["Ni", "1d", 0.5, 0.5, 0.5], ["Ni", "2h", 0.5, 0.5, 0.2495], ["Ni", "4i", 0, 0.5, 0.1246], ["Ni", "4i", 0, 0.5, 0.3762]], "relaxed_in": "r²SCAN", "starting_structure": "a calculated one from the Alexandria database"}, "values": {"is_altermagnet": false, "largest_spin_moment_within_a_sphere_μB": 3.65}, "ground_state": {"method": "r²SCAN", "program": "dft", "energy_above_hull_meV_per_atom": 14, "magnetic_order": "antiferromagnetic", "kind_of_order_is_decided_in_this_method": false}, "notes_on_the_results": {"notes": ["In the calculated order, spins are parallel out to 6.99 Å, and opposed in all of the Ni3–Ni3 pairs at 7.11 Å and in none of the Mn1–Mn1 pairs at 7.13 Å. That leaves out the Ni atoms with smaller moments. An element's sites are numbered as they come in the structure. The real crystal's pattern can be another.", "It isn't an altermagnet, since a translation takes one spin's atoms to the other's, which makes the two spins' bands the same at every k-point. None of the orders that were searched is one.", "The remaining notes are on the crystal's structure and ground state.", "The magnetic order is undecided, since the lowest states are too close to rank with confidence."]}}